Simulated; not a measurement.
{"formula": "Mg2CdS3", "space_group": "Fdd2", "property": "point defect", "of": {"defect": "interstitial S"}, "method": {"name": "r²SCAN supercell at one k-point, searched from several starting structures in PBEsol, corrected for its size, and set against HSE06's band edges", "program": "VASP 6.6.1, with our DFT code for the band edges and the permittivity, and pydefect 0.10.1 for the correction"}, "notes": ["Charges from +4 to −2 were calculated, in a supercell of 72 atoms whose images lie 11.5 Å apart. There, at one mean-value k-point, away from Γ, VASP relaxed 23 defect structures with PBEsol, and then, with r²SCAN, the best at each charge that the defect held. A relaxation stops, often at its first step in the second functional, once it is predicted to gain under 4 meV more in the first or 8 meV in the second, and that gain is counted. One that runs out of steps may have up to 50 meV left. The size correction (after Kumagai and Oba) uses a static permittivity of 7.0 to 7.1 by axis.", "The remaining notes are on the crystal's structure and ground state.", "The gap in r²SCAN is typically 20 to 30% too narrow, by our tests."], "caution": "Some of these results are doubtful; see the notes after them.", "structure": {"cell": {"a": 8.102, "b": 24.308, "c": 11.464}, "sites": [["Mg", "8a", 0, 0, 0], ["Mg", "8a", 0, 0, 0.4994], ["Mg", "16b", 0.0008, 0.166, 0.4989], ["Cd", "16b", 0.0007, 0.3319, 0.4992], ["S", "16b", 0.0003, 0.2464, 0.3703], ["S", "16b", 0.0077, 0.0814, 0.8751], ["S", "16b", 0.0073, 0.4171, 0.8775]], "relaxed_in": "r²SCAN", "starting_structure": "a calculated one from the Alexandria database"}, "values": {"host_band_gap_eV": 3.57, "stable_charges": [2, 1, 0, -2], "transition_levels": [{"charges": "+2/+1", "above_valence_band_eV": 0.46, "below_conduction_band_eV": 3.11}, {"charges": "+1/0", "above_valence_band_eV": 0.65, "below_conduction_band_eV": 2.92}, {"charges": "0/-2", "above_valence_band_eV": 3.32, "below_conduction_band_eV": 0.25}], "formation_energy_with_fermi_level_at_valence_band_top_eV": {"+4": 0.5, "+3": 0.41, "+2": 0.29, "+1": 0.76, "0": 1.41, "-2": 8.04}, "formation_energy_with_fermi_level_in_mid_gap_eV": 1.41, "growth_for_these_energies": {"favours_the_defect": "most", "chemical_potentials_from_elements_at_0_K_eV": {"S": 0.0}, "in_equilibrium_with": ["the phases into which the crystal would decompose, in its place", "elemental S"]}, "opposite_growth": {"chemical_potentials_from_elements_at_0_K_eV": {"S": -1.62}, "in_equilibrium_with": ["the phases into which the crystal would decompose, in its place", "elemental Cd", "solid CdS from the Materials Project"], "adds_to_formation_energy_eV": 1.62}, "unpaired_electrons": {"+2": 0, "+1": 1, "0": 0, "-2": 0}, "capture_of_a_carrier": {"charge_before": 1, "captures": "electron", "zero_phonon_line_eV": 2.92, "relaxation_energy_eV": 0.48, "mean_phonon_energy_meV": 39, "huang_rhys_factor": 12.3, "classical_barrier_to_nonradiative_capture_eV": 3.15, "emission_peak_if_radiative_eV": 2.45, "emission_width_at_300_K_eV": 0.4}}, "ground_state": {"method": "r²SCAN", "program": "our DFT code", "energy_above_hull_meV_per_atom": 21, "magnetic_order": "none"}, "notes_on_the_results": {"notes": ["Aligned by the mean electrostatic potential, HSE06's valence-band top lies 0.42 eV below r²SCAN's, and its conduction-band bottom 0.08 eV above r²SCAN's, whose gap is 3.07 eV with the supercell's settings. Unless it is said below, a deep level stays put while those edges move, so its depth changes by that edge's shift.", "The level (0/−2) takes more than one electron at once (negative U), and there the charge −1 lies 0.20 eV higher with its hole self-trapped (and its self-interaction taken out).", "At a charge of −2, it has 4 Mg at 2.56 Å, 2 Cd at 2.67 Å and 4 S at 2.99 Å. At a charge of 0, it has 1 S at 2.10 Å, 1 Cd at 2.52 Å and 2 Mg at 2.56 Å, and one S atom has moved 1.0 Å away from it. At a charge of +1, with one unpaired electron and 64% of the atoms' spin on two S, it has 1 S at 2.03 Å, and one S atom has moved 1.0 Å away from it. At a charge of +2, it has 2 S at 2.08 to 2.11 Å, and one Cd atom has moved 0.9 Å away from it.", "At a charge of +4 it or the atoms near it can rearrange, but the best such structure that was found misses being stable by 0.21 eV where it comes nearest: it has 2 S at 2.01 to 2.10 Å, and one Mg atom has moved 2.6 Å away from it.", "These energies put the crystal 21 meV per atom above its competing phases of other formulas, which is within the functional's error, so it is taken as level with them, which narrows the chemical potentials' range or fixes them.", "At a charge of +1 the defect can capture an electron from the conduction-band bottom, which frees 2.92 eV. The atoms then move, by 2.7 amu^½ Å in mass-weighted distance, and give 0.48 eV to phonons, so the emission peaks at 2.45 eV. Of that relaxation, 0.15 eV is the correction for the cell's size, mostly for the ions' polarisation beyond it. The motion and its forces are only those within the cell. By the forces that set off that motion, the phonons' mean energy is 39 meV, and so the Huang–Rhys factor is 12. That makes the band 0.32 eV wide at half its height in the cold, and 0.40 eV at 300 K. The two states' parabolas cross 3.2 eV up, which is the classical barrier to capture without light. Any error in HSE06's gap passes into these energies. Stiff modes rule the phonons' mean energy, so the Huang–Rhys factor is a lower bound. In our tests in GaN, this method's emission peaks were 0.15 to 0.9 eV too low.", "That near the conduction-band bottom, and at so high a charge, (0/−2) may not lie in the gap at all, given the error of the correction for the cell's size.", "With the Fermi level at the valence-band top, the formation energy is 4.92 eV at a charge of −1. By these runs that charge is never stable.", "The size correction reaches 3.6 eV, so the energy at a charge of +4 and +3 is less sure. The charge +1 is stable by only 0.09 eV, which is within this method's error, so it may not be stable at all. Each charge's spin was chosen at a k-point that splits degenerate levels, and in PBEsol unless another came close there, so a higher one may be the true one. Only its likeliest places were calculated, so a lower one may have been missed. Only the nearest neighbours are listed, so longer bonds may be left out. HSE06 often makes so wide a gap too narrow, by a few tenths of an eV or, in the widest, by over 2 eV, so levels may lie further from one edge or both than is given, and one just inside the true gap may be missed. The edges' error also passes into the formation energies of charged states, and of those with a shallow or localised carrier."], "on_the_method": {"known_error": "This sort of defect wasn't checked systematically, but donors' levels deeper than 0.1 eV were 0.4 eV from measured ones on average, and anion vacancies' 0.6 eV; formation energies were 0.5 eV off for Schottky and Frenkel pairs, nearly all in halides, and a like calculation of neutral oxygen vacancies was 0.8 eV off."}}, "run_times": {"this_property": ["Our DFT code, r²SCAN single point (24 atoms, 25 k-points): 18 s on 4 vCPUs (Intel Xeon 6975P-C).", "Our DFT code, HSE06 single point (24 atoms, 15 k-points): 1.9 min on 16 vCPUs (Intel Xeon).", "Our DFT code, r²SCAN single point with band energies (24 atoms, 32 k-points, bands at 4 k-points): 29 s on 4 vCPUs (Intel Xeon 6975P-C).", "Our DFT code, r²SCAN DFPT Γ-point phonons, permittivity and Born charges with their ground state (24 atoms, 25 k-points, further k-points of its own for the field's response): 98 s on 16 vCPUs (AMD EPYC).", "pydefect, finite-size charge corrections, 33 runs: 1 to 4 s each on 4 vCPUs, summing to 82 s.", "Its runs, timed or not, include those on the perfect crystal, and any on an element, but not those behind its hull of competing phases."]}}